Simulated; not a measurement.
{"formula": "CeS", "space_group": "Fm-3m", "property": "relaxed structure and ground state", "method": {"name": "r²SCAN+rVV10", "program": "dft", "in_general": "The crystal is relaxed with density functional theory in a plane-wave PAW code, using r²SCAN+rVV10, with spin. That is r²SCAN, a meta-GGA functional, with the nonlocal rVV10 term for dispersion forces. DFT starts from a learned potential's guess (PET-MAD or PET-OMat) where that lies near the starting structure, and from the starting structure too where the guess goes far. A few collinear magnetic orders are tried wherever a moment survives, and the relaxation keeps the starting symmetry unless such an order lowers it. All this is at 0 K, for perfectly ordered crystals, without zero-point energy, spin–orbit coupling or a Hubbard U.", "caveats": ["The ground state's runs didn't search the filling of the open d or f shell, so a state of lower energy, perhaps with a gap, may have been missed."]}, "notes": ["r²SCAN leaves the 4f electron of trivalent Ce at the Fermi level, which can make an insulator a metal. A partly filled 4f shell has several states in r²SCAN, and a calculation can end in one that is up to 0.1 eV per atom above the lowest."], "caution": "Some of these results are doubtful; see the notes after them.", "structure": {"cell": {"a": 5.78}, "sites": [["Ce", "4a", 0, 0, 0], ["S", "4b", 0.5, 0.5, 0.5]], "relaxed_in": "r²SCAN+rVV10", "starting_structure": "a measured one from the Crystallography Open Database", "before_relaxation": {"space_group": "Fm-3m", "cell": {"a": 5.778}, "sites": [["Ce", "4a", 0, 0, 0], ["S", "4b", 0.5, 0.5, 0.5]]}}, "values": {"volume_Å3_per_atom": 24.14, "density_g_per_cm3": 5.92, "formation_energy_eV_per_atom": -2.346, "cohesive_energy_eV_per_atom": 6.06, "band_gap_eV": 0.0, "magnetic_order": "antiferromagnetic", "net_spin_moment_μB_per_formula_unit": 0.0, "largest_atomic_spin_moment_μB": 1.01}, "measured": ["Measured at an unlisted temperature: a = 5.778 Å (Wyckoff, Crystal Structures, volume 1, 1963; COD 9008614). The relaxed volume is 0.1% larger."], "notes_on_the_results": {"notes": ["Relaxed CeS: space group Fm-3m, 2 atoms in the primitive cell, 24.14 Å³ per atom, 5.92 g/cm³", "Neighbours: Ce has 6 S at 2.89 Å [CeS₆ octahedron]. S has 6 Ce at 2.89 Å.", "Formation energy: −2.346 eV per atom, from fcc Ce (space group Fm-3m) and orthorhombic S₈ (space group Fddd).", "Cohesive energy: 6.06 eV per atom, from free atoms. The elements' own are Ce 4.35, S 3.08. The calculated values leave out spin–orbit coupling.", "Magnetism: antiferromagnetic, with no net moment. Spins are opposed in 2/3 of the Ce–Ce pairs at 4.09 Å and in 1/3 at 5.78 Å. The pairs that S bridges at over 140° are Ce–S–Ce at 5.78 Å (180°), 1/3 opposed. The moments within atomic spheres, whose radii are about 0.4 of each atom's shortest bond and so grow with it, are Ce ±1.01 μB.", "This is the lowest state found from five collinear starts. On the structure relaxed from parallel spins, rougher runs with fewer k-points give the states these energies in meV per Ce, by the share of Ce–Ce pairs that are opposed: this order (2/3 at 4.09 Å and 1/3 at 5.78 Å), −17.2; 2/3 at 4.09 Å and none at 5.78 Å, −11.7; parallel, 0; half at 4.09 Å and all at 5.78 Å, +73. With the full k-points, and relaxed only where that promised a gain, this state lies 14.5 meV per Ce below parallel spins. This order promised next to none, so its structure is the one to which the parallel start relaxed. The list leaves out the state without moments, which lies at +205.", "Band gap (r²SCAN+rVV10): none, so it is a metal. The density of states at the Fermi level, averaged over about 0.1 eV, is 0.84 per eV per atom."], "on_the_method": {"caveats": ["The calculated values leave out spin–orbit coupling."]}}, "run_times": {"this_calculation": ["r²SCAN+rVV10 single point, 6 runs: from 3 s (2 atoms, 10×10×10 k-mesh, light settings) to 20 s (4 atoms, 500 k-points, spin-polarised, light settings) on 4 vCPUs, summing to 63 s.", "r²SCAN+rVV10 single point, 2 runs (8 atoms, spin-polarised): 20 s (432 k-points, light settings) and 28 s (1,024 k-points) on 16 vCPUs (AMD EPYC).", "r²SCAN+rVV10 relaxation (2 atoms, 2,000 k-points, spin-polarised, 6 steps): 30 s on 4 vCPUs (AMD EPYC).", "r²SCAN+rVV10 relaxation, 2 runs (spin-polarised, 4 steps): 14 s (2 atoms, 16×16×16 k-mesh) and 23 s (4 atoms, 2,048 k-points) on 16 vCPUs (AMD EPYC).", "r²SCAN+rVV10 single point with band energies (8 atoms, 1,024 k-points, bands at 105 k-points, spin-polarised): 47 s on 16 vCPUs (Intel Xeon).", "Together these used 41 vCPU-minutes."]}}